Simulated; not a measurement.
{"formula": "LuCoC", "space_group": "P4_2/mmc", "property": "plasma frequency and Fermi velocity", "method": {"name": "r²SCAN", "program": "The DFT code and BoltzTraP2 26.3.1", "known_error": "In our tests on 28 metals, its plasma frequencies missed the measured ones by 13% in the median and were mostly too high, most of all in the magnets Fe and FeSn, at 1.7 and 2.6 times the measured."}, "notes": ["BoltzTraP2 interpolated the bands from 180 irreducible k-points. The sums over the Fermi surface are at 300 K, without spin–orbit coupling. The plasma frequency is Drude's, unscreened. All electrons are taken to have one mean free path λ, which isn't calculated. Correlations that make electrons heavier are left out.", "These are the figures of the magnetic order that is given, and can change much with that order.", "The remaining notes are on the crystal's structure and ground state.", "r²SCAN can give a metal moments that are too large, or that the real one lacks, and can choose the wrong order."], "values": {"plasma_frequency_eV": 1.18, "rms_fermi_velocity_1e5_m_per_s": 1.56, "resistivity_times_mean_free_path_1e-16_ohm_m2": 57.8, "lowest_plasma_frequency_eV": 1.16, "highest_plasma_frequency_eV": 1.2, "resistivity_times_mean_free_path_along_best_axis_1e-16_ohm_m2": 53.3, "resistivity_times_mean_free_path_along_worst_axis_1e-16_ohm_m2": 60.3}, "structure": {"cell": {"a": 3.598, "c": 6.606}, "sites": [["Lu", "2e", 0, 0, 0.25], ["Co", "2b", 0.5, 0.5, 0], ["C", "2c", 0, 0.5, 0]], "relaxed_in": "r²SCAN", "starting_structure": "a calculated one from the Materials Project"}, "ground_state": {"method": "r²SCAN", "program": "dft", "energy_above_hull_meV_per_atom": 0, "magnetic_order": "antiferromagnetic"}, "notes_on_the_results": {"notes": ["The plasma frequency is 1.16 eV in the ab plane and 1.20 along c, with a root mean square of 1.18. On their own k-mesh, these sums have 0.31 states per eV and atom at the Fermi level.", "The resistivity times λ is 60.3 × 10⁻¹⁶ Ω m² in the ab plane and 53.3 along c, with a harmonic mean of 57.8."]}, "run_times": {"this_property": ["r²SCAN single point with band energies, 7 runs (24 atoms, 245 k-points, spin-polarised): from 27 s (bands at 30 k-points) to 78 s (bands at 160 k-points) on 16 vCPUs (AMD EPYC), summing to 6.6 min.", "BoltzTraP2, band interpolation and Boltzmann transport, 3 runs (24 atoms, 16 bands): from 4 s (30 irreducible k-points) to 5 s (180 irreducible k-points) on 4 vCPUs (AMD EPYC), summing to 14 s.", "Together these used 1.8 vCPU-hours."]}}